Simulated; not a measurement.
{"material": "A free film of polar orthorhombic (Pca2₁) ZrO2 with (001) faces, 6 layers of cations thick, in a 1×2 cell, at its crystal's own lattice, with 1 × (OH⁻ added on the polarisation's positive face and H⁺ added on its negative one) in the cell", "series": ["A free film of polar orthorhombic (Pca2₁) ZrO2 with (001) faces, 6 layers of cations thick, in a 1×2 cell, at its crystal's own lattice. What changes is what cancels the polarisation's bound charge.", "A free film of polar orthorhombic (Pca2₁) ZrO2 with (001) faces, 6 layers of cations thick, in a 1×2 cell, at its crystal's own lattice, with n × (OH⁻ added on the polarisation's positive face and H⁺ added on its negative one) in the cell. What changes is the number n.", "A free film of a compound in the phase polar orthorhombic (Pca2₁) with (001) faces, 6 layers of cations thick, in a 1×2 cell, at its crystal's own lattice, with 1 × (OH⁻ added on the polarisation's positive face and H⁺ added on its negative one) in the cell. What changes is the compound."], "method": "Plane-wave PAW DFT in VASP 6.6.1, with static nuclei and a 600 eV cutoff, on a neutral periodic film of Zr24O49H2 with 14 Å of vacuum and a dipole correction. It was cut from the crystal's r²SCAN+rVV10 structure (indexed on a cell of 5.273, 5.062 and 5.085 Å at 90.0°, 90.0° and 90.0°), with a face of 5.062 × 10.546 Å at 90.0°. Energies are on a 2×1 k-mesh that is shifted off Γ. Levels are on a 2×1 one with Γ, which can miss a band's edge, and so are HSE06's energies, as differences from r²SCAN+rVV10's. One-shot HSE06 is HSE06's energy and levels on r²SCAN+rVV10's orbitals, without self-consistency. There is no vibrational energy, substrate or electrode. The learned potential PET-MAD, with an electrostatic term of ours, relaxed 802 arrangements of a face on 1 cut of the crystal, with the inside held, and then 48 whole films. It also relaxed 5 starts made from the forms that like films take at another thickness or strain, in a smaller cell or in a like compound. With steps from PET-MAD, r²SCAN+rVV10 relaxed 6 structures, and this is the lowest that keeps the phase. The others ended +0.09, +0.15, +0.18, +0.27 and +0.36 eV from it. No larger cell was searched, and no other phase unless this film or a like one fell into it. Its cations were cut only as they can be in the face's smallest cell. Every atom was free, with no symmetry. The other functionals' values are single points on that structure and on its crystal's. By our own marks, a film keeps its phase if at most a twentieth of its middle layers' bonds break, as few are new, and as vectors they lie within 0.35 Å of the crystal's on average. A bond that moves by over 1.2 Å counts as broken.", "known_errors": ["We have no measured energy for this sort of ending.", "The crystals' ionisation energies in HSE06, one-shot or self-consistent, against 9 from photoemission on oxides and GaN: 7% off on average (our mark is 10%), and 3 are too large in size; the changes between them are 71% off (mark 50%), and 24 of 27 go the right way. This missed our marks.", "A search with twice the effort, from another seed, found a lower form, by over 0.02 J/m², in 3 of 34 films with an ending or moved ions that keep their phase. The largest gain was 0.09 J/m², or 8% of their mean surface energy.", "The records give the forms so found, but a film with no such start may have missed as much.", "With hydrogen on the faces, the levels depend on which of several nearly tied arrangements is lowest. In 33 of our first 94 watered films with several forms, those within 0.1 eV of each other differed by over 0.5 eV in the vacuum's step, and by up to 1.9 eV, or 30% of an ionisation energy.", "In PBEsol, Quantum ESPRESSO's energies for each area differ from VASP's by 1.1% on average, in 82 of our bare films.", "On average over the 319 of our bare ZrO2 films that had both, one-shot HSE06 differs from self-consistent HSE06 by 0.2% in the energy for each area, +0.05 eV (+0.6%) in the ionisation energy and +0.12 eV (+2.4%) in the gap."], "doubts": ["Some of these results are doubtful; see the notes after them."], "thickness_at_the_crystal's_density_nm": 1.53, "r²SCAN+rVV10_phase": "Of the 84 bonds that its middle has as cut, it has broken 2, and it has made 2 new. As vectors they lie 0.27 Å from the crystal's. The coordination there is 6.5. So it keeps its phase.", "energies": {"about": "The film's energy over that of its crystal and the gases, for the area of its two faces, so it's their mean. The cell takes up 1 H2O, as free molecules at 0 K.", "excess_energy_J_per_m2": {"r²SCAN+rVV10": 1.682, "r²SCAN": 1.447, "PBEsol": 1.356, "LDA": 1.562, "one-shot HSE06": 1.339, "HSE06": 1.335, "spread_as_percent_of_the_main_value": 21}, "the_compound's_usual_phase": "monoclinic (P2₁/c)", "the_film's_energy_over_that_phase's_crystal_and_the_gases_meV_per_cation": {"r²SCAN+rVV10": 501.9, "r²SCAN": 451.8, "PBEsol": 428.8, "LDA": 473.8, "one-shot HSE06": 434.1, "HSE06": 433.5}, "its_own_crystal's_part_of_that_meV_per_cation": {"r²SCAN+rVV10": 34.8, "r²SCAN": 50.0, "PBEsol": 52.3, "LDA": 40.1, "one-shot HSE06": 62.4, "HSE06": 62.7}, "energy_of_the_change_from_the_bare_film_eV": {"for": "each pair of charges", "r²SCAN+rVV10": -0.264, "r²SCAN": 0.139, "PBEsol": -0.115, "LDA": -0.902, "one-shot HSE06": 0.416, "HSE06": 0.399, "methods_agree_on_the_sign": "no"}}, "r²SCAN+rVV10_stress": {"about": "The film's stress beyond its crystal's, as the mean of its two faces. It's positive where a face would shrink, and x is along the cell's first axis.", "excess_stress_N_per_m": {"xx": -1.35, "yy": 2.91, "xy": 0.35}}, "r²SCAN+rVV10_polarisation": {"the_crystal's_bound_charge_by_formal_charges": "1.82 e on each face of the cell (55 μC/cm²), positive on the bottom", "opposite_charge_of_the_moved_ions_e": 1, "cations'_mean_shift_against_the_anions_along_x_y_and_the_normal_A": {"in_the_crystal": [0.0, 0.0, -0.289], "in_the_film's_middle": [0.012, -0.01, -0.175]}, "about_that_shift": "The film's is the crystal's, plus the mean change in each middle cation's offset from the centre of the 8 anions that are its nearest in the unstrained crystal.", "that_shift_in_the_middle_along_the_crystal's_as_percent_of_it": 60}, "levels_eV": {"the_top's_vacuum_over_the_bottom's": {"r²SCAN+rVV10": -1.21, "r²SCAN": -1.21, "PBEsol": -1.15, "LDA": -1.17, "HSE06": -1.31}, "about_the_edges": "Against the vacuum beside each face. The film's own edges are its last filled and first empty levels, wherever in the film they lie. The crystal's edges are those of the bulk, placed by the mean potential at the middle layers' cations, so they leave out surface states and confinement.", "the_film's_own_edges": {"r²SCAN+rVV10": {"top": {"ionisation_energy": 6.81, "electron_affinity": 2.83}, "bottom": {"ionisation_energy": 8.03, "electron_affinity": 4.05}, "gap": 3.98}, "one-shot HSE06": {"top": {"ionisation_energy": 7.57, "electron_affinity": 2.38}, "bottom": {"ionisation_energy": 8.79, "electron_affinity": 3.6}, "gap": 5.19}, "HSE06": {"top": {"ionisation_energy": 7.47, "electron_affinity": 2.42}, "bottom": {"ionisation_energy": 8.78, "electron_affinity": 3.73}, "gap": 5.05}}, "the_crystal's_edges": {"r²SCAN+rVV10": {"top": {"ionisation_energy": 7.01, "electron_affinity": 2.63}, "bottom": {"ionisation_energy": 8.23, "electron_affinity": 3.84}, "gap": 4.38}, "one-shot HSE06": {"top": {"ionisation_energy": 7.76, "electron_affinity": 2.15}, "bottom": {"ionisation_energy": 8.98, "electron_affinity": 3.37}, "gap": 5.61}, "HSE06": {"top": {"ionisation_energy": 7.75, "electron_affinity": 2.24}, "bottom": {"ionisation_energy": 9.05, "electron_affinity": 3.55}, "gap": 5.5}}}, "r²SCAN+rVV10_structure": {"about": "Coordinations are Hoppe's effective ones, with their weighted bond lengths. An anion's charge is Bader's, with its hydrogens'. A face's anions are those down to 1.2 Å under its outer layer of cations.", "space_group_within_0.05_A": "P1", "its_cut_leaves_two_like_faces": false, "the_crystal": {"coordination": 6.8, "bond_A": 2.148, "bader_charge_e": 2.68, "anions": ["8 O on 3 cations at 2.12 Å, -1.33 e", "8 O on 4 cations at 2.19 Å, -1.35 e"]}, "layers_of_cations_from_the_top": {"coordination": [5.3, 6.6, 6.7, 6.4, 6.8, 5.2], "bond_A": [2.073, 2.155, 2.155, 2.137, 2.143, 2.088], "bader_charge_e": [2.61, 2.68, 2.68, 2.67, 2.67, 2.62]}, "spacings_between_them_A": [2.542, 2.595, 2.552, 2.588, 2.483], "their_changes_from_the_crystal's_percent": [0.0, 2.1, 0.4, 1.8, -2.3], "each_face's_anions_and_any_foreign_ones_inside": {"top": ["3 O on 2 cations at 1.98 Å, -1.24 e", "2 O on 3 cations at 2.15 Å, -1.35 e", "1 O on 4 cations at 2.24 Å, -1.38 e", "1 OH on 2 cations at 2.20 Å, -0.71 e"], "bottom": ["4 O on 2 cations at 1.98 Å, -1.23 e", "1 O on 3 cations at 2.11 Å, -1.34 e", "2 O on 4 cations at 2.26 Å, -1.38 e", "1 OH on 2 cations at 2.18 Å, -0.66 e"]}, "cell_A": [[5.062, 0.0, 0.0], [0.0, 10.546, 0.0], [0.0, 0.0, 30.2]], "fractional_positions": {"H": "0.4427 0.6297 0.7689; 0.6347 0.4760 0.2311", "O": "0.5785 0.0887 0.7423; 0.5465 0.3735 0.7389; 0.4462 0.6407 0.7373; 0.0185 0.8669 0.7369; 0.0815 0.1164 0.6835; 0.9013 0.6536 0.6749; 0.5107 0.8700 0.6678; 0.9375 0.4017 0.6581; 0.5761 0.1211 0.6571; 0.4443 0.3565 0.6558; 0.4209 0.6130 0.6523; 0.0129 0.8793 0.6477; 0.9457 0.0867 0.5909; 0.9249 0.5936 0.5866; 0.0460 0.3292 0.5808; 0.4567 0.9028 0.5776; 0.4650 0.1534 0.5743; 0.5258 0.4021 0.5734; 0.4517 0.6553 0.5687; 0.9273 0.8390 0.5648; 0.9295 0.1764 0.5062; 0.0574 0.4368 0.5051; 0.9547 0.6760 0.4966; 0.0430 0.9408 0.4927; 0.5350 0.3706 0.4891; 0.4598 0.1141 0.4887; 0.5315 0.8649 0.4858; 0.4712 0.6184 0.4847; 0.0829 0.3091 0.4298; 0.9211 0.5618 0.4180; 0.0785 0.8175 0.4159; 0.5390 0.1299 0.4061; 0.5227 0.3815 0.4045; 0.4604 0.6319 0.3999; 0.5534 0.8813 0.3964; 0.0388 0.0842 0.3955; 0.0124 0.3904 0.3426; 0.9922 0.6413 0.3334; 0.0085 0.8834 0.3297; 0.4322 0.1234 0.3251; 0.4928 0.3651 0.3208; 0.4928 0.6254 0.3122; 0.5051 0.8782 0.3065; 0.9207 0.1164 0.3018; 0.9906 0.3305 0.2555; 0.9440 0.5998 0.2492; 0.0040 0.8753 0.2441; 0.4484 0.1146 0.2385; 0.4879 0.4190 0.2374", "Zr": "0.3931 0.2199 0.7091; 0.7983 0.9852 0.7014; 0.2093 0.7567 0.6956; 0.6534 0.4983 0.6926; 0.2712 0.0196 0.6221; 0.7200 0.7514 0.6146; 0.7318 0.2628 0.6131; 0.2171 0.4843 0.6122; 0.7505 0.0068 0.5351; 0.7237 0.5284 0.5289; 0.2639 0.2649 0.5275; 0.2460 0.7764 0.5269; 0.7322 0.2419 0.4510; 0.2493 0.4920 0.4464; 0.7441 0.7354 0.4420; 0.2858 0.9850 0.4409; 0.2637 0.2559 0.3689; 0.7050 0.5091 0.3588; 0.2908 0.7627 0.3561; 0.7367 0.0185 0.3539; 0.8179 0.7510 0.2826; 0.1783 0.4756 0.2797; 0.2212 0.0040 0.2752; 0.6492 0.2463 0.2713"}}, "notes_on_the_results": {"doubts": ["By formal charges, the crystal's polarisation and any moved ions leave over 11 μC/cm² on each face. So its energy and stress include those of the field and the changed polarisation throughout it, and aren't its faces' own.", "The bare film leaves this phase, so the energy of the change from it includes that, and is only rough. "]}, "run_times": ["a crystal's r²SCAN+rVV10 relaxation in VASP, with steps from PET-MAD, 10 runs (12 to 24 atoms): 274 to 1,537 s each on 16 vCPUs (AMD EPYC, Intel Xeon).", "a search of the faces with the learned potential PET-MAD, 5 runs (36 to 75 atoms): 276 to 663 s each on 16 vCPUs (AMD EPYC, Intel Xeon).", "a film's r²SCAN+rVV10 relaxation in VASP, with steps from PET-MAD, 18 runs (36 to 75 atoms): 654 to 2,523 s each on 16 vCPUs (AMD EPYC, Intel Xeon).", "relaxations with the learned potential PET-MAD, 3 runs (36 to 75 atoms): 48 to 82 s each on 8 vCPUs (AMD EPYC).", "a film's single points in VASP, in r²SCAN+rVV10, r²SCAN, PBEsol and the LDA, with Bader's charges by critic2, 2 runs (36 to 75 atoms): 558 to 1,765 s each on 16 vCPUs (AMD EPYC).", "a film's one-shot HSE06 single point in VASP, after one in r²SCAN+rVV10, 2 runs (36 to 75 atoms): 393 to 2,024 s each on 16 vCPUs (AMD EPYC, Intel Xeon).", "a film's HSE06 single point in VASP, after one in r²SCAN+rVV10, 2 runs (36 to 75 atoms): 1,813 to 6,146 s each on 32 vCPUs (AMD EPYC).", "a crystal's single points in VASP, in r²SCAN+rVV10, r²SCAN, PBEsol and the LDA, with Bader's charges by critic2, 2 runs (12 to 24 atoms): 222 to 511 s each on 8 vCPUs (AMD EPYC).", "a crystal's one-shot HSE06 single point in VASP, after one in r²SCAN+rVV10 (24 atoms): 177 s on 16 vCPUs (AMD EPYC).", "a crystal's HSE06 single point in VASP, after one in r²SCAN+rVV10, 3 runs (12 to 24 atoms): 675 to 1,197 s each on 32 vCPUs (AMD EPYC, Intel Xeon).", "a crystal's single points in VASP, in r²SCAN+rVV10, r²SCAN, PBEsol and the LDA, with Bader's charges by critic2, 2 runs (12 atoms): 179 to 240 s each on 16 vCPUs (AMD EPYC).", "a crystal's one-shot HSE06 single point in VASP, after one in r²SCAN+rVV10, 3 runs (12 atoms): 152 to 197 s each on 8 vCPUs (AMD EPYC).", "a crystal's HSE06 single point in VASP, after one in r²SCAN+rVV10 (12 atoms): 718 s on 16 vCPUs (AMD EPYC).", "a crystal's r²SCAN+rVV10 relaxation in VASP, with steps from PET-MAD, 2 runs (12 atoms): 330 to 446 s each on 8 vCPUs (Intel Xeon).", "a molecule's r²SCAN+rVV10 relaxation in VASP, and its single points in the other functionals (3 atoms): 457 s on 16 vCPUs (AMD EPYC)."]}